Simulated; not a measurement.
{"formula": "K4Tl3MnO8", "space_group": "C2/m", "property": "refractive index and optical absorption", "method": {"name": "r²SCAN by independent particles, moved to HSE06's gap, without excitons, local fields, phonons or spin–orbit coupling", "program": "dft", "known_error": "We have no test on magnets, and in our tests on 54 other crystals with direct gaps over 1.2 eV, it missed the refractive index measured below the gap by 3% on average."}, "notes": ["Spin–orbit coupling, which is left out, may change the gap and this spectrum.", "HSE06 can hold up moments and open a false gap in a compound that is really a metal, as many with one d electron or a mixed valence are.", "The onsets share the error of HSE06's gap. In our tests on 44 magnetic insulators of 3d metals, HSE06 missed the measured gap, mostly an edge of absorption, by 0.7 eV on average, and was usually too wide.", "The remaining notes are on the crystal's structure and ground state.", "r²SCAN can choose the wrong magnetic order, or give one to a crystal that really has none."], "caution": "Some of these results are doubtful; see the notes after them.", "values": {"refractive_index_at_long_wavelengths": 2.05, "electronic_permittivity": 4.21, "refractive_index_at_589_nm": 2.14, "refractive_index_at_589_nm_by_polarisation": {"at 22° from c": 1.99, "along b": 2.14, "at 11° from a": 2.27}, "birefringence_at_long_wavelengths": 0.237, "birefringence_at_589_nm": 0.275, "abbe_number": null, "onset_of_direct_absorption_at_1_per_μm_eV": 2.65, "onset_above_band_gap_eV": 0.73, "onset_of_direct_absorption_at_10_per_μm_eV": 4.07, "direct_absorption_at_589_nm_per_μm": 0.008, "efficiency_of_an_ideal_solar_cell_0.5_μm_thick_by_direct_absorption_percent": 5.3}, "structure": {"cell": {"a": 11.483, "b": 6.892, "c": 7.232, "beta": 122.95}, "sites": [["K", "2a", 0, 0, 0], ["K", "2b", 0, 0.5, 0], ["K", "4e", 0.25, 0.25, 0], ["Tl", "2c", 0, 0, 0.5], ["Tl", "4f", 0.25, 0.25, 0.5], ["Mn", "2d", 0, 0.5, 0.5], ["O", "4i", 0.2319, 0, 0.6984], ["O", "4i", 0.3004, 0, 0.3202], ["O", "8j", 0.0194, 0.2601, 0.3098]], "relaxed_in": "r²SCAN", "starting_structure": "a calculated one from the Alexandria database"}, "ground_state": {"method": "r²SCAN", "program": "dft", "energy_above_hull_meV_per_atom": 109, "magnetic_order": "antiferromagnetic", "kind_of_order_is_decided_in_this_method": false}, "notes_on_the_results": {"notes": ["Every transition is moved up by 1.37 eV, which makes the least direct gap 2.08 eV, as in HSE06. The band gap in HSE06 is 1.92 eV, and without phonons nothing is absorbed between the two. The calculated cell, of 32 atoms, is nearly 8 copies of a smaller one, whose bands it folds together, so the least direct gap here may be an indirect gap of that smaller cell.", "The transition across r²SCAN's least direct gap is forbidden or nearly so: its Kane energy 2|p|²/m is under 0.01 eV. The first transition at that point whose mean Kane energy is 1 eV or more lies 1.59 eV higher.", "Direct absorption that is under 1 per μm, but can still matter in a thick piece, begins at the least direct gap of 2.08 eV.", "Some polarisation reaches 1 per μm at 2.63 eV, and at 2.71 eV all of them do, a spread of 0.08 eV. The first polarisation lies at 45° from c and the last at 62° from a, 78° apart.", "Up to 9 eV, the mean ε₂, smoothed by 0.1 eV, has peaks of 0.25 at 2.7 eV, 4.2 at 5.3 eV, 3.7 at 7.0 eV and 3.6 at 7.8 eV.", "Light of 589 nm lies above the direct gap, so the index there is the real part of a complex one, which we haven't tested and which can change fast with the wavelength. The mean index rises by 0.0871 from 656 to 486 nm, for an Abbe number of 13.1, which doesn't count, since the crystal absorbs at or near those wavelengths.", "Sunlight (AM1.5G) offers 16.5 mA/cm² above the band gap of 1.92 eV, of which a film 500 nm thick on a mirror, with no reflection at its front, absorbs 3.6 by direct transitions. With only the radiative loss of a perfect absorber with that gap, a film's efficiency would be 5.3%. That is as uncertain as the absorption near the edge.", "The shift exceeds the gap that it corrects, so the strength of the absorption near the edge is uncertain. Where that absorption is strong, the index is uncertain too, even at long wavelengths. In a magnet one shift for all transitions is crude, and those within an ion's own shell, which colour many such crystals, are missing. With Tl, spin–orbit coupling could lower the edge by anything from almost nothing to about 1.2 eV, and no value from this spectrum is corrected for that. If p, d or f levels of Tl form a band edge, spin–orbit coupling mixes them, which can brighten a weak or forbidden transition, though not one that parity forbids, and can shrink the spread between polarisations.", "The remaining notes are on the crystal's structure and ground state.", "The magnetic order is undecided, since the lowest states are too close to rank with confidence.", "The gap depends on the order: in r²SCAN and on the same k-points, another state, with a net moment of 4.0 μB per formula unit, has a gap that is 0.21 eV narrower.", "Without a U, the gap in r²SCAN of a compound with moments on an open d shell can be several times too narrow."]}, "run_times": {"this_property": ["HSE06 single point with band energies (32 atoms, 18 k-points, bands at 6 k-points, spin-polarised): 1.8 min on 16 vCPUs (Intel Xeon).", "r²SCAN single point with independent-particle optics (32 atoms, 90 k-points, 249 bands, k·p interpolation between the k-points, spin-polarised): 3.9 min on 16 vCPUs (Intel Xeon).", "r²SCAN single point with independent-particle optics (32 atoms, 90 k-points, 1 k-point for the optics, 52 empty bands, spin-polarised): 2.7 min on 16 vCPUs (Intel Xeon).", "Together these used 2.2 vCPU-hours."]}}